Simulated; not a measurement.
{"formula": "Ra2OIF", "space_group": "C2/m", "property": "spin–orbit splittings at the band edges", "method": {"name": "r²SCAN with spin–orbit coupling", "program": "dft", "known_error": "In our tests on 11 semiconductors with no atom heavier than tellurium, r²SCAN's split-off energies were typically 5% under the measured ones (in Carrier and Wei, arXiv:cond-mat/0403409), while its gaps are usually too narrow, and its spin splittings have had only one test against measurement (Sakano et al., arXiv:1205.3005)."}, "notes": ["The bands, and so the gap, were made self-consistent with spin–orbit coupling, with no atom moved.", "The crystal has an inversion, which with time reversal keeps every level twofold, so no band's spins are split.", "Coordinates of k are in the reciprocal axes of the conventional cell.", "The remaining notes are on the crystal's structure and ground state.", "Nearly all the compounds of Ra from which the hull is built are copies of like elements' compounds, so a missing competing phase is likelier than usual.", "The gap in r²SCAN+rVV10 is typically 20 to 30% too narrow, by our tests."], "values": {"r²SCAN_gap_without_the_coupling_eV": 2.97, "r²SCAN_gap_with_the_coupling_eV": 2.92, "valence_top_at": "near k = (0, 0.5, 0)", "conduction_bottom_at": "Γ", "valence_spin_splitting_meV": 0, "valence_spin_splitting_coefficient_α_eV_Å": 0, "conduction_spin_splitting_meV": 0, "conduction_spin_splitting_coefficient_α_eV_Å": 0}, "structure": {"cell": {"a": 14.601, "b": 4.456, "c": 10.944, "beta": 120.28}, "sites": [["Ra", "4i", 0.0377, 0, 0.3064], ["Ra", "4i", 0.3478, 0, 0.9384], ["O", "4i", 0.4668, 0, 0.8229], ["I", "4i", 0.33, 0, 0.3643], ["F", "4i", 0.1528, 0, 0.9293]], "relaxed_in": "r²SCAN+rVV10", "starting_structure": "a guess, made by putting other elements into another crystal's structure, with its cell estimated from like compounds, by learned potentials and a fit to DFT's volumes"}, "ground_state": {"method": "r²SCAN+rVV10", "program": "dft", "energy_above_hull_meV_per_atom": 0, "magnetic_order": "none"}, "notes_on_the_results": {"notes": ["Without the coupling, neither edge is a threefold level that lies clear of the other bands, so no split-off energy is given."]}, "run_times": {"this_property": ["r²SCAN single point, 2 runs (10 atoms): 31 s (30 k-points) and 48 s (120 k-points) on 4 vCPUs (Intel Xeon).", "r²SCAN single point with band energies (10 atoms, 30 k-points, bands at 87 k-points): 22 s on 16 vCPUs (Intel Xeon).", "r²SCAN single point with band energies (10 atoms, 30 k-points, bands at 28 k-points): 35 s on 4 vCPUs (Intel Xeon).", "r²SCAN+SOC single point with band energies (10 atoms, 30 k-points, with a search for the band edges over many further k-points): 9.3 min on 16 vCPUs (Intel Xeon).", "Together these used 2.7 vCPU-hours."]}}